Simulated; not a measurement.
{"formula": "GaAlBi2", "space_group": "I-42d", "property": "relaxed structure and formation energy", "method": {"name": "r²SCAN+rVV10", "program": "dft", "known_error": "On compounds with a large volume per atom in our tests, it missed measured formation enthalpies by 0.06 eV per atom and volumes by 1.7% on average. Its competing phases and elements may have used one too. Put on one zero, their energies agreed within 0.13 meV per atom in nine of ten, but about one magnetic run in fifty ended in another state."}, "notes": ["A learned potential took the relaxation's first steps, and DFT finished it. No distortion of lower symmetry was looked for, except any that an order of spins or orbitals brings, so the crystal may be unstable against one.", "The values with spin–orbit coupling rest on a further run, with no atom moved. All the others leave it out. In our tests on four compounds of Pb, formation energies lay 0.12 eV per atom below measured enthalpies on average without the coupling, and 0.03 below with it.", "The hull is built from a list of measured and predicted phases of these elements, in the same method. Most of those were relaxed by a learned potential and then loosely by DFT, which in a few left the potential's cell as it was.", "Without spin–orbit coupling, which lowers free atoms of Tl, Pb, Bi and Po, the cohesive energy is too high.", "The formation energy is relative to α-Ga, fcc Al and rhombohedral Bi."], "caution": "Some of these results are doubtful; see the notes after them.", "values": {"formation_energy_eV_per_atom": 0.019, "energy_above_hull_meV_per_atom": 19, "cohesive_energy_eV_per_atom": 2.95, "band_gap_eV": 0.0, "states_at_fermi_level_per_eV_per_atom": 0.003, "unenhanced_sommerfeld_coefficient_mJ_per_K2_per_mol_of_atoms": 0.007, "density_g_per_cm3": 6.73, "volume_Å3_per_atom": 31.74, "magnetic_order": "none", "formation_energy_with_spin_orbit_eV_per_atom": 0.049, "band_gap_with_spin_orbit_eV": 0.0, "states_at_fermi_level_with_spin_orbit_per_eV_per_atom": 0.03, "dimensions_of_bonding": 3, "is_polar": false, "nearest_neighbours_Å": {"Ga–Bi": 2.74, "Al–Bi": 2.75}, "neighbours": {"Ga": "4 Bi at 2.74 Å [tetrahedron]", "Al": "4 Bi at 2.75 Å [tetrahedron]", "Bi": "2 Ga at 2.74 Å and 2 Al at 2.75 Å"}, "lowest_mixture_of_other_formulas": [{"formula": "Bi", "share_of_atoms": 0.5}, {"formula": "Al", "share_of_atoms": 0.25}, {"formula": "Ga", "share_of_atoms": 0.25}], "energy_above_that_mixture_meV_per_atom": 19}, "structure": {"cell": {"a": 6.332, "c": 12.664}, "sites": [["Ga", "4a", 0, 0, 0], ["Al", "4b", 0, 0, 0.5], ["Bi", "8d", 0.2483, 0.25, 0.125]], "relaxed_in": "r²SCAN+rVV10", "before_relaxation": {"source": "a calculated one from the Alexandria database", "space_group": "I-42d", "cell": {"a": 6.454, "c": 12.909}, "sites": [["Ga", "4a", 0, 0, 0], ["Al", "4b", 0, 0, 0.5], ["Bi", "8d", 0.2497, 0.25, 0.125]]}}, "notes_on_the_results": {"notes": ["The states at the Fermi level are averaged over about 0.1 eV. The mesh of k-points doesn't resolve so few, so they and the Sommerfeld coefficient are only rough.", "Another structure of this formula, one built by analogy with a form of GaAlAs₂, in space group R3m, lies 1 meV per atom below the crystal, which counts as a tie, and has nearly the same volume.", "No moments survive from a start with parallel spins.", "Any gap is under 0.05 eV, as the valence and conduction bands touch or nearly do. They are at most 0.01 eV apart.", "With spin–orbit coupling it has no gap, as the valence and conduction bands overlap by at least 0.27 eV. Without it there is none, as they touch.", "Its bands, in r²SCAN+rVV10, touch or overlap only slightly, and that functional can close a real gap."]}, "run_times": {"relaxation_and_ground_state": ["The learned potential PET-MAD, first guess at the structure, which DFT may not use (8 atoms): 10 s on 4 vCPUs (Intel Xeon).", "r²SCAN+rVV10 single point, 4 runs (8 atoms): from 7 s (32 k-points, spin-polarised) to 23 s (147 k-points, spin-polarised, light settings) on 4 vCPUs (Intel Xeon), summing to 60 s.", "r²SCAN+rVV10 relaxation (8 atoms, 147 k-points, 5 steps): 16 s on 4 vCPUs (AMD EPYC 9R45).", "r²SCAN+rVV10 single point with band energies, 3 runs (8 atoms, 200 k-points): from 9 s (bands at 4 k-points) to 34 s (bands at 102 k-points) on 4 vCPUs, summing to 56 s.", "r²SCAN+rVV10 single point with band energies (8 atoms, 200 k-points, bands at 278 k-points): 59 s on 16 vCPUs (Intel Xeon).", "r²SCAN+rVV10 single point with density of states (8 atoms, 75 k-points, 600-point k-mesh for the density of states): 22 s on 4 vCPUs (AMD EPYC 9R45).", "r²SCAN+rVV10+SOC single point with density of states (8 atoms, 75 k-points, 600-point k-mesh for the density of states): 38 s on 16 vCPUs (Intel Xeon).", "r²SCAN+rVV10+SOC single point with band energies (8 atoms, 75 k-points, bands at 10 k-points): 18 s on 4 vCPUs (AMD EPYC 9R45).", "Together these used 38 vCPU-minutes."]}}